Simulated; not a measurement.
{"formula": "ScF3", "space_group": "Pm-3m", "property": "relaxed structure and ground state", "method": {"name": "rev-vdW-DF2", "program": "VASP 6.6.1", "in_general": "The crystal is relaxed with density functional theory in VASP, a plane-wave PAW code, using rev-vdW-DF2, a nonlocal van der Waals functional, with spin. DFT starts from a learned potential's guess (PET-MAD or PET-OMat) where that lies near the starting structure, and from the starting structure too where the guess goes far. A few collinear magnetic orders are tried wherever a moment survives, and the relaxation keeps the starting symmetry unless such an order lowers it. All this is at 0 K, for perfectly ordered crystals, without zero-point energy, spin–orbit coupling or a Hubbard U. VASP gives the energies, forces and stresses, and our own optimiser moves the atoms and the cell, with the stress corrected for the finite cutoff."}, "values": {"volume_Å3_per_atom": 16.53, "density_g_per_cm3": 2.56, "formation_energy_eV_per_atom": -4.07, "band_gap_eV": 6.21, "least_direct_gap_eV": 6.73, "magnetic_order": "none"}, "structure": {"cell": {"a": 4.043}, "sites": [["Sc", "1a", 0, 0, 0], ["F", "3d", 0.5, 0, 0]], "relaxed_in": "rev-vdW-DF2", "starting_structure": "a measured one from the Crystallography Open Database", "before_relaxation": {"space_group": "Pm-3m", "cell": {"a": 4.012}, "sites": [["Sc", "1a", 0, 0, 0], ["F", "3d", 0.5, 0, 0]]}}, "measured": ["Measured at 300 K: a = 4.012 Å (Hu et al., Journal of the American Chemical Society, 2014; COD 4127282). The relaxed volume is 2.3% larger."], "notes_on_the_results": {"notes": ["Relaxed ScF₃: space group Pm-3m, 4 atoms in the primitive cell, 16.53 Å³ per atom, 2.56 g/cm³", "Neighbours: Sc has 6 F at 2.02 Å [ScF₆ octahedron]. F has 2 Sc at 2.02 Å (180° apart).", "Formation energy: −4.070 eV per atom, from hcp Sc (space group P6_3/mmc) and F₂ molecules.", "Magnetism: no moments survive from a start with parallel spins.", "Band gap (rev-vdW-DF2): 6.21 eV, indirect, from R to Γ. The least direct gap is 6.73 eV, at Γ."]}, "run_times": {"this_calculation": ["VASP, rev-vdW-DF2 single point, 2 runs (4 atoms): 18 s (5×5×5 k-mesh, spin-polarised, light settings) and 27 s (500 k-points) on 16 vCPUs (AMD EPYC).", "The learned potential PET-OMat, finite-difference Hessian to precondition DFT's relaxation (4 atoms): 12 s on 4 vCPUs (Intel Xeon).", "VASP, rev-vdW-DF2 relaxation (4 atoms, 5×5×5 k-mesh, 3 steps): 30 s on 16 vCPUs (AMD EPYC).", "VASP, rev-vdW-DF2 single point with band energies (4 atoms, 128 k-points, bands at 53 k-points): 20 s on 16 vCPUs (Intel Xeon).", "Together these used 26 vCPU-minutes."]}}